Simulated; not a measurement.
{"formula": "CePdSb2", "space_group": "P4/nmm", "property": "magnetic moments under pressure", "method": {"name": "r²SCAN, from cells of slightly less and more volume with the shape and atoms relaxed, at 0 K", "program": "dft", "known_error": "In our tests of r²SCAN on three strongly magnetic metals, the net moment's fall with pressure was within 12% of the measured one in two of them, but three times too small in YFe₂, and in 29 crystals whose d ln m/d ln V was 1 or more, another meta-GGA found no magnetic order in half, and typically differed by a factor of two in the rest."}, "notes": ["The values leave out spin–orbit coupling.", "The remaining notes are on the crystal's structure and ground state.", "r²SCAN leaves the 4f electron of trivalent Ce at the Fermi level, which can make an insulator a metal. A partly filled 4f shell has several states in r²SCAN, and a calculation can end in one that is up to 0.1 eV per atom above the lowest.", "r²SCAN can give a metal moments that are too large, or that the real one lacks, and can choose the wrong order."], "values": {"log_moment_slope_with_log_volume": 0.97, "hydrostatic_bulk_modulus_GPa": 60.9}, "structure": {"origin_choice": 2, "cell": {"a": 4.476, "c": 9.96}, "sites": [["Ce", "2c", 0.25, 0.25, 0.2474], ["Pd", "2a", 0.75, 0.25, 0], ["Sb", "2b", 0.75, 0.25, 0.5], ["Sb", "2c", 0.25, 0.25, 0.8483]], "relaxed_in": "r²SCAN", "starting_structure": "a calculated one from the Materials Project"}, "ground_state": {"method": "r²SCAN", "program": "dft", "energy_above_hull_meV_per_atom": 0, "magnetic_order": "antiferromagnetic"}, "notes_on_the_results": {"notes": ["With 2% less and more volume (steps of 0.02 in ln V), and the shape and atoms relaxed, in the same magnetic order, the pressure changes by +1.26 and −1.17 GPa, which is a bulk modulus of 60.9 GPa. Each 1% of volume changes a by 0.29% and c by 0.42%.", "The integral of the spin density's size, which is 0.27 μB per atom, changes by −2.07% when squeezed and by +1.79% when stretched, so d ln m/d ln V is 0.97."]}, "run_times": {"this_property": ["r²SCAN relaxation in a fixed cell, 7 runs (16 atoms, 216 k-points, spin-polarised): from 2.6 min (1 step) to 13 min (5 steps) on 16 vCPUs, summing to 40 min."]}}